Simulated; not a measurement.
{"formula": "BaSr2CaSb2O", "space_group": "I4mm", "property": "Seebeck coefficient against doping and temperature", "of": {"carriers": "electrons"}, "method": {"name": "Boltzmann equation at a constant relaxation time, on HSE06's bands with spin–orbit coupling, as our own script fitted them to its levels and r²SCAN's", "program": "The DFT code and BoltzTraP2 26.3.1", "known_error": "In our only tests with gaps over 1 eV in r²SCAN, on three oxides and TiCoSb, whose gaps reach 2.2 eV, it fell short of all 14 measured coefficients, typically by a third. Our checks add no k-points between the lines that a note describes, so a value can occasionally be off by several times what they show, above all where many bands cross near an edge, as in a supercell."}, "notes": ["Each mass is that of one parabolic band with as many electrons and the same conductivity or Seebeck coefficient.", "The values without an axis are for grains of all orientations side by side.", "While one sign of carrier conducts, the coefficient depends on how the relaxation time changes with energy, and not on its length. The second set of values has scattering in proportion to the density of states, which in doped crystals missed measurements by more, nearly always falling short, and sometimes had the wrong sign.", "The highest power factor is sought among the dopings of 10¹⁷ to 10²¹ per cm³ that give the coefficient the carriers' own sign, and leave the Fermi level within 0.5 eV of the gap.", "Doping only moves the Fermi level in the static crystal's bands, which is crude at 10²¹ per cm³. Phonon drag and polarons are left out, and whether the crystal can be so doped or so heated isn't calculated.", "The remaining notes are on the crystal's structure and ground state.", "The gap in r²SCAN+rVV10 is typically 20 to 30% too narrow, by our tests.", "With spin–orbit coupling a gap in r²SCAN+rVV10 is usually too narrow, so it needn't be nearer the real one than the gap without."], "caution": "Some of these results are doubtful; see the notes after them.", "structure": {"cell": {"a": 4.958, "c": 17.539}, "sites": [["Ba", "2a", 0, 0, 0], ["Sr", "4b", 0, 0.5, 0.182], ["Ca", "2a", 0, 0, 0.336], ["Sb", "2a", 0, 0, 0.5421], ["Sb", "2a", 0, 0, 0.8123], ["O", "2a", 0, 0, 0.2039]], "relaxed_in": "r²SCAN+rVV10", "starting_structure": "a calculated one from the Open Quantum Materials Database"}, "values": {"net_doping_per_cm3": [1e+18, 1e+19, 1e+20, 1e+21], "seebeck_coefficient_microvolt_per_K": {"300 K": [-342, -160, -47, null], "600 K": [-436, -244, -93, null], "900 K": [-495, -301, -132, null]}, "seebeck_coefficient_with_scattering_by_density_of_states_microvolt_per_K": {"300 K": [-293, -115, -15, null], "600 K": [-378, -187, -39, null], "900 K": [-430, -235, -68, null]}, "seebeck_coefficient_by_axis_microvolt_per_K": {"a": {"300 K": [-342, -160, -48, null], "600 K": [-437, -245, -95, null], "900 K": [-497, -302, -135, null]}, "c": {"300 K": [-346, -163, -43, null], "600 K": [-434, -241, -73, null], "900 K": [-480, -284, -100, null]}}, "conductivity_over_relaxation_time_1e18_per_ohm_m_s": {"300 K": [0.11, 1.0, 8.2, null], "600 K": [0.097, 0.94, 7.8, null], "900 K": [0.086, 0.84, 7.2, null]}, "conductivity_over_relaxation_time_by_axis_1e18_per_ohm_m_s": {"a": {"300 K": [0.15, 1.4, 11, null], "600 K": [0.13, 1.3, 11, null], "900 K": [0.12, 1.2, 9.9, null]}, "c": {"300 K": [0.028, 0.28, 2.2, null], "600 K": [0.026, 0.25, 2.0, null], "900 K": [0.022, 0.21, 1.7, null]}}, "undoped_seebeck_coefficient_microvolt_per_K": {"600 K": -203, "900 K": -184}, "undoped_seebeck_coefficient_with_scattering_by_density_of_states_microvolt_per_K": {"600 K": -706, "900 K": -503}, "undoped_seebeck_coefficient_by_axis_microvolt_per_K": {"a": {"600 K": -152, "900 K": -153}, "c": {"600 K": -1068, "900 K": -691}}, "undoped_conductivity_over_relaxation_time_1e18_per_ohm_m_s": {"600 K": 1.8e-05, "900 K": 0.0019}, "undoped_conductivity_over_relaxation_time_by_axis_1e18_per_ohm_m_s": {"a": {"600 K": 2.5e-05, "900 K": 0.0026}, "c": {"600 K": 3e-06, "900 K": 0.00032}}, "undoped_carriers_of_each_sign_per_cm3": {"600 K": 110000000000000.0, "900 K": 1.4e+16}, "fermi_level_above_the_conduction_band_bottom_eV": {"300 K": [-0.04, 0.04, 0.22, null], "600 K": [-0.13, 0.0, 0.2, null], "900 K": [-0.26, -0.07, 0.17, null]}, "conductivity_mass_in_electron_masses": {"300 K": [0.26, 0.27, 0.34, null], "600 K": [0.29, 0.3, 0.36, null], "900 K": [0.33, 0.33, 0.39, null]}, "seebeck_mass_in_electron_masses": {"300 K": [0.31, 0.31, 0.34, null], "600 K": [0.32, 0.32, 0.36, null], "900 K": [0.34, 0.34, 0.37, null]}, "highest_power_factor_over_relaxation_time_1e10_W_per_m_K2_s": {"300 K": 2.7, "600 K": 7.2, "900 K": 13}, "doping_at_that_power_factor_per_cm3": {"300 K": 1e+19, "600 K": 4e+19, "900 K": 8e+19}, "seebeck_coefficient_at_that_power_factor_microvolt_per_K": {"300 K": -137, "600 K": -139, "900 K": -144}, "gap_of_these_bands_eV": 1.27}, "ground_state": {"method": "r²SCAN+rVV10", "program": "dft", "energy_above_hull_meV_per_atom": 80, "magnetic_order": "none"}, "notes_on_the_results": {"notes": ["The bands are r²SCAN's, corrected by a fit to HSE06's own levels at 47 k-points. Near the edges the fit misses a point that is left out of it by about 2 meV, on average.", "The bands have a gap of 1.27 eV, against a gap of 1.04 eV in r²SCAN with spin–orbit coupling.", "Within 0.3 eV of their bottom, the conduction bands have minima at the zone-boundary point k = (0, 0, 1) (one valley). Here k is in the reciprocal axes of the conventional cell. Valleys with a barrier of under 15 meV between them count as one. Where two bands cross, the interpolation can make the crossing look like a valley.", "The sums count the calculated bands' states within 1.2 eV of the band edges, with BoltzTraP2's limit on the Fermi function's argument (fd._FD_XMAX) set to 60. For the second set, our script finds the mean squared velocity at each energy in bins of 0.005 meV, on up to eight randomly shifted k-meshes.", "BoltzTraP2 interpolated the bands from 152 k-points that symmetry leaves distinct, and misses further points near the edges by about 1 meV. The crystal's lattice planes lie up to 8.8 Å apart, so each k-point near a band edge was put on a line of 12 across the zone, at right angles to those planes. As a check, the sums were repeated with lines of half as many, and with a Fourier series that is smoother from one line to the next, each time with other random shifts. That changes the given tables of Seebeck coefficients and conductivities by 1% or less, with a coefficient's size taken as at least 86 μV/K and at most 500.", "The undoped values hang on the gap, and the coefficient above all on the assumption that electrons and holes have the same relaxation time. At 600 and 900 K they hold only for a perfect crystal, since a real one's defects can outnumber so few carriers. At 300 K so few carriers cross the gap that they aren't given.", "A null Seebeck coefficient at one doping is where the Fermi level would lie over 0.5 eV beyond the gap, which wasn't calculated."]}, "run_times": {"this_property": ["r²SCAN single point, 2 runs (7 atoms): 9 s (75 k-points) and 12 s (243 k-points) on 4 vCPUs (AMD EPYC).", "r²SCAN single point with band energies, 6 runs (7 atoms, 75 k-points): from 7 s (bands at 6 k-points) to 14 s (bands at 50 k-points) on 4 vCPUs (AMD EPYC), summing to 57 s.", "r²SCAN+SOC single point with band energies, 3 runs (7 atoms, 75 k-points): from 9 s (bands at 30 k-points) to 30 s (bands at 39 k-points) on 16 vCPUs, summing to 48 s.", "r²SCAN+SOC single point with band energies, 2 runs (7 atoms, 75 k-points): 29 s (bands at 6 k-points) and 47 s (bands at 7 k-points) on 4 vCPUs (Intel Xeon).", "Gaussian-process model of a hybrid's correction to the bands, 3 runs: 2 to 4 s each on 4 vCPUs (Intel Xeon), summing to 8 s.", "HSE06+SOC single point with band energies, 2 runs (7 atoms, 25 k-points, light settings): 2.5 min (bands at 18 k-points) and 3.9 min (bands at 23 k-points) on 16 vCPUs (Intel Xeon).", "r²SCAN+SOC single point with band energies (7 atoms, 75 k-points, bands at 74 k-points): 40 s on 16 vCPUs (Intel Xeon).", "BoltzTraP2, band interpolation and Boltzmann transport, 3 runs (7 atoms, 18 bands): from 14 s (104 irreducible k-points) to 21 s (152 irreducible k-points) on 4 vCPUs (AMD EPYC), summing to 54 s.", "BoltzTraP2, band interpolation and search for valleys (7 atoms, 18 bands, 84 irreducible k-points): 4 s on 4 vCPUs (AMD EPYC).", "Together these used 2.4 vCPU-hours."]}}